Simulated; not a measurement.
{"formula": "Li4MnNbW2O12", "space_group": "P1", "property": "effective masses", "method": {"name": "r²SCAN+U without spin–orbit coupling or phonons, as the bare bands' conductivity masses, averaged over each edge's carriers at 300 K", "program": "The DFT code and BoltzTraP2 26.3.1"}, "notes": ["A carrier's mass is the harmonic mean over directions.", "The distance to the next band is the least at one k-point, among the states within 0.1 eV of the edge.", "The moments are held in their order, which a real crystal may have lost at 300 K. Another order, even of nearly the same energy, can halve or double a heavy mass.", "Values are capped at 50 mₑ. A heavier mass is only rough, and the interpolation's noise can make it far too light.", "The calculated cell is nearly 4 copies of a smaller one. That folds the bands, so the next band can be the same one, brought from another wavevector.", "These masses can depend strongly on the U, and with the same U two codes differed by a quarter in one of our tests. Real carriers in such a crystal may hop as small polarons, which are left out.", "The remaining notes are on the crystal's structure and ground state.", "In our tests on oxides, the gap in r²SCAN with a U missed measured ones by 0.5 eV on average, and was about as often too wide as too narrow.", "r²SCAN+U can choose the wrong magnetic order, or give one to a crystal that really has none."], "caution": "Some of these results are doubtful; see the notes after them.", "structure": {"cell": {"a": 5.039, "b": 5.364, "c": 7.585, "alpha": 94.9, "beta": 90.83, "gamma": 90}, "sites": [["Li", "1a", 0, 0, 0], ["Li", "1a", 0.0016, 0.0202, 0.4612], ["Li", "1a", 0.5037, 0.4776, -0.0018], ["Li", "1a", 0.512, 0.4661, 0.4726], ["Mn", "1a", 0.5039, 0.0643, 0.1954], ["Nb", "1a", 0.0023, 0.5481, 0.7174], ["W", "1a", 0.015, 0.5703, 0.2133], ["W", "1a", 0.4965, 0.0445, 0.6933], ["O", "1a", 0.1311, 0.5917, 0.4416], ["O", "1a", 0.184, 0.8989, 0.7542], ["O", "1a", 0.2026, 0.2789, 0.1307], ["O", "1a", 0.3021, 0.7675, 0.1294], ["O", "1a", 0.3293, 0.3995, 0.7563], ["O", "1a", 0.3769, 0.1078, 0.465], ["O", "1a", 0.6379, 0.0951, 0.9175], ["O", "1a", 0.6876, 0.7653, 0.6193], ["O", "1a", 0.7048, 0.3843, 0.2434], ["O", "1a", 0.8133, 0.2669, 0.6194], ["O", "1a", 0.8201, 0.88, 0.2412], ["O", "1a", 0.877, 0.5809, 0.9455]], "relaxed_in": "r²SCAN+U (U = 1.7 eV on Mn and 3 eV on W)", "starting_structure": "a calculated one from the Materials Project"}, "values": {"electron_mass_mₑ": 0.76, "electron_masses_by_direction_mₑ": {"at 17° from b": 0.47, "at 17° from a": 0.54, "normal to the ab plane": "over 50"}, "electron_density_of_states_mass_mₑ": 1.2, "effective_density_of_conduction_states_at_300_K_per_cm3": 3.4e+19, "distance_to_the_next_conduction_band_of_its_spin_eV": 1.36, "hole_mass_mₑ": 9.6, "hole_masses_by_direction_mₑ": {"at 2° from [110]": 6.7, "at 6° from [1−10]": 7.1, "normal to the ab plane": 45}, "hole_density_of_states_mass_mₑ": 8.7, "effective_density_of_valence_states_at_300_K_per_cm3": 6.4e+20, "distance_to_the_next_valence_band_of_its_spin_eV": 0.79}, "ground_state": {"method": "r²SCAN+U", "program": "dft", "energy_above_hull_meV_per_atom": 35, "magnetic_order": "antiferromagnetic"}, "notes_on_the_results": {"notes": ["Electrons: 0.47 mₑ at 17° from b, 0.54 at 17° from a and 4200 normal to the ab plane, with a harmonic mean of 0.76. Their density-of-states mass, with all bands and valleys, is 1.23 mₑ. At the edge's own wavevector, the next band of its spin lies 1.40 eV higher. Among the states within 0.1 eV of the edge, that vertical distance falls to about 1.36 eV.", "The gap of these bands, 0.84 eV, is well under HSE06's, 2.13, but HSE06 can overstate the gaps of such compounds, so either may be the nearer."], "on_the_method": {"known_error": "We have no test on magnets or on bands as narrow as its holes', whose masses depend strongly on the functional and the U, and whose real carriers often hop as small polarons."}}, "run_times": {"this_property": ["r²SCAN+U single point with band energies, 6 runs (40 atoms, 96 k-points, spin-polarised): from 76 s (bands at 1 k-point) to 9.7 min (bands at 320 k-points) on 16 vCPUs (Intel Xeon), summing to 33 min.", "BoltzTraP2, band interpolation and Boltzmann transport (40 atoms, 4 bands, 587 irreducible k-points): 5 s on 4 vCPUs (AMD EPYC).", "Together these used 8.9 vCPU-hours."]}}